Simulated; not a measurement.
{"formula": "BaCaO2", "space_group": "Pnma", "property": "point defect", "of": {"defect": "interstitial Ba"}, "method": {"name": "HSE06 supercell at one k-point, with the atoms held where r²SCAN left them after a search in PBEsol, and corrected for its size", "program": "VASP 6.6.1, with our DFT code for the band gap and the permittivities, and pydefect 0.10.1 for the correction"}, "notes": ["Charges from +2 to 0 were calculated, in a supercell of 64 atoms whose images lie 9.7 Å apart. There, at one mean-value k-point, away from Γ, VASP relaxed nine defect structures with PBEsol, and then, with r²SCAN, the best at each charge that the defect held. A relaxation stops, often at its first step in the second functional, once it is predicted to gain under 4 meV more in the first or 8 meV in the second, and that gain is counted. One that runs out of steps may have up to 50 meV left. The size correction (after Kumagai and Oba) uses a static permittivity of 15.0 to 18.8 by axis.", "Each charge's spin was chosen at a k-point that splits degenerate levels, and in PBEsol unless another came close there, so a higher one may be the true one. Only its likeliest places were calculated, so a lower one may have been missed. Only the nearest neighbours are listed, so longer bonds may be left out.", "The remaining notes are on the crystal's structure and ground state.", "The gap in r²SCAN is typically 20 to 30% too narrow, by our tests."], "caution": "Some of these results are doubtful; see the notes after them.", "structure": {"cell": {"a": 6.256, "b": 3.713, "c": 12.127}, "sites": [["Ba", "4c", 0.0896, 0.25, 0.1421], ["Ca", "4c", 0.413, 0.25, 0.8926], ["O", "4c", 0.1561, 0.25, 0.752], ["O", "4c", 0.2158, 0.25, 0.4817]], "relaxed_in": "r²SCAN", "starting_structure": "a calculated one from the Materials Project"}, "values": {"host_band_gap_eV": 4.27, "stable_charges": [2, 1, 0], "further_charges_may_be_stable": true, "transition_levels": [{"charges": "+2/+1", "above_valence_band_eV": 3.56, "below_conduction_band_eV": 0.71}, {"charges": "+1/0", "above_valence_band_eV": 4.01, "below_conduction_band_eV": 0.26}]}, "ground_state": {"method": "r²SCAN", "program": "our DFT code", "energy_above_hull_meV_per_atom": 59, "magnetic_order": "none"}, "notes_on_the_results": {"notes": ["VASP then ran HSE06 on four of the defect's structures and on the perfect cell, with the atoms held. Those are the states that were stable in r²SCAN or might become so, and the hybrid hasn't tested any other charge. The valence-band top is the perfect cell's highest level, moved by r²SCAN's step from its k-point to the true top, and the gap of 4.3 eV is HSE06's by our DFT code.", "As the Fermi level rises through the gap, the defect's charge goes from +2 to +1, then 0. (+2/+1) lies 3.56 eV above the valence-band top and 0.71 eV below the conduction-band bottom. (+1/0) lies 4.01 eV above the valence-band top and 0.26 eV below the conduction-band bottom. No negative state was found to be stable in the gap.", "Counting from the valence-band top, the study from r²SCAN's energies, in the same gap, has (+2/+1) at 3.41 eV; (+1/0) unsettled at 4.03 eV. That study's energy at a charge of +1 isn't plain r²SCAN's, whose self-interaction tends to spread a carrier. The trapped electron's energy is taken from its orbital, as calculated in the same structure without that carrier. Not all of that study's levels are settled.", "At a charge of +2, it has 4 O at 2.44 to 2.56 Å, 1 Ca at 2.83 Å and 1 Ba at 2.98 Å, and 3 Ba atoms have moved 0.7 Å away from it. At a charge of +1, with one unpaired electron and 58% of the atoms' spin on two Ba, it has 3 O at 2.46 Å, 1 Ca at 2.87 Å and 1 Ba at 2.99 Å, and one Ba atom has moved 1.4 Å away from it. At a charge of 0, with two unpaired electrons and 62% of the atoms' spin on two Ba, it has 4 O at 2.49 to 2.96 Å, 1 Ca at 2.83 Å and 1 Ba at 2.95 Å, and one Ba atom has moved 1.2 Å away from it.", "With self-interaction taken out, the study in r²SCAN traps an electron 0.86 eV from the conduction-band bottom, at a charge of +1. Methods can differ by half an eV or more on such a carrier, even on one structure.", "No run was made at a negative charge, since the search stops where PBEsol shows no level of the defect's own for more electrons, so such a state isn't ruled out.", "HSE06 often makes so wide a gap too narrow, by a few tenths of an eV or, in the widest, by over 2 eV, so levels may lie further from one edge or both than is given, and one just inside the true gap may be missed."], "on_the_method": {"known_error": "This sort of defect wasn't checked systematically, but donors' levels deeper than 0.1 eV were 0.3 eV from measured ones on average, and anion vacancies' 0.5 eV."}}, "run_times": {"this_property": ["Our DFT code, r²SCAN single point (16 atoms, 30 k-points): 11 s on 4 vCPUs (AMD EPYC).", "Our DFT code, HSE06 single point with band energies (16 atoms, 30 k-points, bands at 1 k-point): 40 s on 16 vCPUs (AMD EPYC).", "Our DFT code, r²SCAN single point with band energies (16 atoms, 64 k-points, bands at 4 k-points): 14 s on 4 vCPUs (AMD EPYC).", "Our DFT code, r²SCAN DFPT Γ-point phonons, permittivity and Born charges with their ground state (16 atoms, 30 k-points, further k-points of its own for the field's response): 34 s on 16 vCPUs (AMD EPYC).", "pydefect, finite-size charge corrections, 18 runs: 2 to 7 s each on 4 vCPUs (AMD EPYC), summing to 61 s.", "Its runs, timed or not, include those on the perfect crystal, and the semilocal search for the defect's structures."]}}